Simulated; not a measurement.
{"formula": "In2CrSbO8", "space_group": "Cmmm", "property": "infrared spectrum", "method": {"name": "r²SCAN+U (U = 1 eV on Cr), from the harmonic vibrations at Γ and the Born charges, with those charges from Berry phases, and with the electronic permittivity in HSE06", "program": "dft", "known_error": "In our tests of r²SCAN on 200 measured infrared and Raman lines of 41 crystals, half of the frequencies were within 1.6% and nine in ten within 7%, soft ones worst, but no intensity was compared with a measurement; none of those tests was on a magnet."}, "notes": ["In our tests HSE06's electronic permittivity was 5% below the measured one in MnO, and 7 to 25% below PBEsol+U's in four oxides.", "By symmetry, the optical modes are 5Ag + 3B1g + 4B2g + 3B3g, seen in Raman spectra alone; 6B1u + 6B2u + 5B3u, seen in infrared spectra alone; and Au, seen in neither.", "Only a few kinds of bond are examined in naming a mode's motion, so it may also stretch others.", "The lines are at their harmonic, transverse frequencies. Stability away from Γ wasn't calculated. Intensities are areas, averaged over directions and for a mole of the formula as it's written. A relative one has the largest as 100, and is null where symmetry forbids the line. Brackets give the direction of the field that is absorbed. Only the main shares of the kinetic energy are given.", "The values leave out spin–orbit coupling.", "The remaining notes are on the crystal's structure and ground state.", "r²SCAN+U can choose the wrong magnetic order, or give one to a crystal that really has none."], "caution": "The crystal's structure or ground state is in some doubt; see the notes after the results.", "values": {"infrared_active_lines": 17, "strongest_line_cm-1": 322, "its_intensity_km_per_mol": 4799, "total_intensity_km_per_mol": 16010, "highest_polar_longitudinal_frequency_cm-1": 835, "lines": [{"frequency_cm-1": 79, "symmetry": "B1u (∥ c)", "relative_intensity": 22, "raman_active": false, "kinetic_energy": "Sb 38%, In 31%, Cr 24%"}, {"frequency_cm-1": 104, "symmetry": "B1g", "relative_intensity": null, "raman_active": true, "kinetic_energy": "O 100%"}, {"frequency_cm-1": 105, "symmetry": "B2g", "relative_intensity": null, "raman_active": true, "kinetic_energy": "In 90%"}, {"frequency_cm-1": 130, "symmetry": "B2u (∥ b)", "relative_intensity": 1, "raman_active": false, "kinetic_energy": "Sb 60%, Cr 30%"}, {"frequency_cm-1": 137, "symmetry": "B3g", "relative_intensity": null, "raman_active": true, "kinetic_energy": "In 98%"}, {"frequency_cm-1": 191, "symmetry": "B2u (∥ b)", "relative_intensity": 14, "raman_active": false, "kinetic_energy": "O 73%, In 26%"}, {"frequency_cm-1": 192, "symmetry": "B3u (∥ a)", "relative_intensity": 43, "raman_active": false, "kinetic_energy": "O 49%, In 45%"}, {"frequency_cm-1": 225, "symmetry": "B2u (∥ b)", "relative_intensity": 4, "raman_active": false, "kinetic_energy": "O 84%"}, {"frequency_cm-1": 254, "symmetry": "B3u (∥ a)", "relative_intensity": 0, "raman_active": false, "kinetic_energy": "Sb 57%, Cr 22%, O 19%"}, {"frequency_cm-1": 259, "symmetry": "Ag", "relative_intensity": null, "raman_active": true, "kinetic_energy": "In 97%"}, {"frequency_cm-1": 264, "symmetry": "B1g", "relative_intensity": null, "raman_active": true, "kinetic_energy": "O 100%"}, {"frequency_cm-1": 303, "symmetry": "B2g", "relative_intensity": null, "raman_active": true, "kinetic_energy": "O 94%"}, {"frequency_cm-1": 310, "symmetry": "B2u (∥ b)", "relative_intensity": 4, "raman_active": false, "kinetic_energy": "Cr 44%, O 32%"}, {"frequency_cm-1": 316, "symmetry": "Au", "relative_intensity": null, "raman_active": false, "kinetic_energy": "O 100%"}, {"frequency_cm-1": 322, "symmetry": "B1u (∥ c)", "relative_intensity": 100, "raman_active": false, "kinetic_energy": "O 73%, In 21%", "motion": "stretches Cr–O"}, {"frequency_cm-1": 355, "symmetry": "B1u (∥ c)", "relative_intensity": 0, "raman_active": false, "kinetic_energy": "Cr 51%, Sb 33%, O 15%"}, {"frequency_cm-1": 406, "symmetry": "B1g", "relative_intensity": null, "raman_active": true, "kinetic_energy": "O 100%"}, {"frequency_cm-1": 411, "symmetry": "B3u (∥ a)", "relative_intensity": 16, "raman_active": false, "kinetic_energy": "Cr 55%, O 30%"}, {"frequency_cm-1": 414, "symmetry": "B3g", "relative_intensity": null, "raman_active": true, "kinetic_energy": "O 100%", "motion": "stretches Cr–O"}, {"frequency_cm-1": 450, "symmetry": "B2u (∥ b)", "relative_intensity": 3, "raman_active": false, "kinetic_energy": "O 100%", "motion": "stretches Cr–O"}, {"frequency_cm-1": 460, "symmetry": "B2g", "relative_intensity": null, "raman_active": true, "kinetic_energy": "O 100%"}, {"frequency_cm-1": 480, "symmetry": "B3u (∥ a)", "relative_intensity": 63, "raman_active": false, "kinetic_energy": "O 87%", "motion": "stretches Cr–O"}, {"frequency_cm-1": 509, "symmetry": "B1u (∥ c)", "relative_intensity": 0, "raman_active": false, "kinetic_energy": "O 92%"}, {"frequency_cm-1": 515, "symmetry": "Ag", "relative_intensity": null, "raman_active": true, "kinetic_energy": "O 99%", "motion": "stretches Cr–O"}, {"frequency_cm-1": 520, "symmetry": "B3g", "relative_intensity": null, "raman_active": true, "kinetic_energy": "O 98%"}, {"frequency_cm-1": 549, "symmetry": "B2g", "relative_intensity": null, "raman_active": true, "kinetic_energy": "O 96%"}, {"frequency_cm-1": 567, "symmetry": "B2u (∥ b)", "relative_intensity": 33, "raman_active": false, "kinetic_energy": "O 85%"}, {"frequency_cm-1": 584, "symmetry": "B1u (∥ c)", "relative_intensity": 0, "raman_active": false, "kinetic_energy": "O 90%"}, {"frequency_cm-1": 592, "symmetry": "Ag", "relative_intensity": null, "raman_active": true, "kinetic_energy": "O 100%"}, {"frequency_cm-1": 660, "symmetry": "B1u (∥ c)", "relative_intensity": 0, "raman_active": false, "kinetic_energy": "O 98%"}, {"frequency_cm-1": 692, "symmetry": "B3u (∥ a)", "relative_intensity": 30, "raman_active": false, "kinetic_energy": "O 91%"}, {"frequency_cm-1": 703, "symmetry": "Ag", "relative_intensity": null, "raman_active": true, "kinetic_energy": "O 99%", "motion": "stretches Cr–O"}, {"frequency_cm-1": 775, "symmetry": "Ag", "relative_intensity": null, "raman_active": true, "kinetic_energy": "O 100%"}]}, "structure": {"cell": {"a": 6.588, "b": 6.792, "c": 6.256}, "sites": [["In", "4k", 0, 0, 0.2456], ["Cr", "2b", 0.5, 0, 0], ["Sb", "2c", 0.5, 0, 0.5], ["O", "4g", 0.229, 0, 0], ["O", "4h", 0.2069, 0, 0.5], ["O", "8n", 0, 0.3187, 0.2413]], "relaxed_in": "r²SCAN+U (U = 1 eV on Cr)", "starting_structure": "a calculated one from the Alexandria database"}, "ground_state": {"method": "r²SCAN+U", "program": "dft", "energy_above_hull_meV_per_atom": 103, "magnetic_order": "antiferromagnetic", "kind_of_order_is_decided_in_this_method": false}, "notes_on_the_results": {"notes": ["The Born charges, as means over directions and each element's atoms, are 4.20 for In, 6.73 for Cr, 4.92 for Sb and −2.51 for O. A line's dipole needn't follow from the mean Born charges, since their principal values run from 3.36 to 5.08 for In, from 4.41 to 8.14 for Cr, from 2.72 to 7.81 for Sb and from −5.76 to −1.24 for O.", "The remaining notes are on the crystal's structure and ground state.", "The magnetic order is undecided, since the lowest states are too close to rank with confidence.", "The gap depends on the order: in r²SCAN+U and on the same k-points, another state, with a net moment of 1.0 μB per formula unit, has a gap that is 0.26 eV narrower.", "In our tests on oxides of tetravalent or pentavalent Cr, so narrow a gap in r²SCAN with a U was typically a quarter of HSE06's. So it may be several times too narrow, though the only one that we could set against measurement was too wide."]}, "run_times": {"this_property": ["r²SCAN+U finite-difference Γ-point phonons with their ground state (24 atoms, 100 k-points, spin-polarised): 7.7 min on 16 vCPUs (Intel Xeon).", "r²SCAN+U single point with Berry-phase polarisation, 18 runs (24 atoms, 192 k-points, spin-polarised): 24 s to 1.9 min each on 16 vCPUs, summing to 18 min.", "HSE06 single point (24 atoms, 32 k-points, spin-polarised): 9.4 min on 16 vCPUs (Intel Xeon).", "HSE06 DFPT permittivity and Born charges with their ground state (24 atoms, 32 k-points, spin-polarised): 50 min on 32 vCPUs (Intel Xeon).", "Together these used 36 vCPU-hours."]}}